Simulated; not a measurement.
{"formula": "Cd2SnSiAs4", "space_group": "I-4", "property": "point defect", "of": {"defect": "Al on Si's site"}, "method": {"name": "r²SCAN+rVV10 supercell at one k-point, searched from several starting structures in PBEsol, corrected for its size, and set against HSE06's band edges", "program": "VASP 6.6.1, with our DFT code for the band edges and the permittivity, and pydefect 0.10.1 for the correction", "known_error": "Twenty-four acceptors' levels were 0.26 eV from measured ones on average, and mostly too deep; formation energies were 0.5 eV off for Schottky and Frenkel pairs, nearly all in halides, and a like calculation of neutral oxygen vacancies was 0.8 eV off."}, "notes": ["Charges from +1 to −1 were calculated, in a supercell of 48 atoms whose images lie 11.1 Å apart. There, at one mean-value k-point, away from Γ, VASP relaxed six defect structures with PBEsol, and then, with r²SCAN+rVV10, the best at each charge that the defect held. A relaxation stops, often at its first step in the second functional, once it is predicted to gain under 4 meV more in the first or 8 meV in the second, and that gain is counted. One that runs out of steps may have up to 50 meV left. The size correction (after Kumagai and Oba) uses a static permittivity of 15.1 to 15.3 by axis.", "Only the nearest neighbours are listed, so longer bonds may be left out."], "caution": "The crystal's structure or ground state is in some doubt; see the notes after the results.", "structure": {"cell": {"a": 6, "c": 11.447}, "sites": [["Cd", "2a", 0, 0, 0], ["Cd", "2c", 0, 0.5, 0.25], ["Sn", "2b", 0, 0, 0.5], ["Si", "2d", 0, 0.5, 0.75], ["As", "8g", 0.2279, 0.2697, 0.6333]], "relaxed_in": "r²SCAN+rVV10", "starting_structure": "a calculated one, made by putting other elements into a structure from the Materials Project or the Crystallography Open Database and relaxing it with the learned potential PET-OMat"}, "values": {"host_band_gap_eV": 0.91, "stable_charges": [0, -1], "transition_levels": [{"charges": "0/-1", "above_valence_band_eV": 0.02, "below_conduction_band_eV": 0.9, "kind": "shallow acceptor"}], "formation_energy_with_fermi_level_at_valence_band_top_eV": {"0": 0.73, "-1": 0.75}, "formation_energy_with_fermi_level_in_mid_gap_eV": 0.29, "growth_for_these_energies": {"favours_the_defect": "most", "chemical_potentials_from_elements_at_0_K_eV": {"Al": -1.11, "Si": -0.36}, "in_equilibrium_with": ["solid CdSnAs₂ from the Materials Project", "solid AlAs from the Materials Project", "solid CdAs from the Materials Project"]}}, "ground_state": {"method": "r²SCAN+rVV10", "program": "our DFT code", "energy_above_hull_meV_per_atom": 2, "magnetic_order": "none"}, "notes_on_the_results": {"notes": ["Aligned by the mean electrostatic potential, HSE06's valence-band top lies 0.16 eV below r²SCAN+rVV10's, and its conduction-band bottom 0.18 eV above r²SCAN+rVV10's, whose gap is 0.57 eV with the supercell's settings. These values leave out spin–orbit coupling, which narrows the ground state's gap by 0.07 eV. Unless it is said below, a deep level stays put while those edges move, so its depth changes by that edge's shift.", "The level (0/−1) is shallow: no deeper state of its hole was found by a search that began in PBEsol, and a hydrogen-like model with a calculated band mass of 0.28 free-electron masses binds it by roughly 0.017 eV.", "At a charge of −1, it has 4 As at 2.42 Å, where Si had 4 As at 2.36 Å.", "These energies put the crystal 2 meV per atom above its competing phases of other formulas, which is within the functional's error, so it is taken as level with them, which narrows the chemical potentials' range or fixes them.", "With the Fermi level less than 0.17 eV below the conduction-band bottom its energy is below zero, so it would form until it had pushed the Fermi level back.", "The remaining notes are on the crystal's structure and ground state.", "At its size, the gap in r²SCAN+rVV10 is typically 20 to 40% too narrow, by our tests, and can be under half the real one."]}, "run_times": {"this_property": ["Our DFT code, r²SCAN single point, 2 runs (8 atoms): 10 s (4×4×4 k-mesh) and 17 s (200 k-points) on 4 vCPUs (AMD EPYC).", "Our DFT code, r²SCAN single point with band energies, 3 runs (8 atoms, 5×5×5 k-mesh): from 9 s (bands at 4 k-points) to 34 s (bands at 97 k-points) on 4 vCPUs (AMD EPYC), summing to 54 s.", "Our DFT code, HSE06 single point with band energies (8 atoms, 75 k-points, bands at 3 k-points): 76 s on 16 vCPUs (AMD EPYC).", "Our DFT code, r²SCAN DFPT Γ-point phonons, permittivity and Born charges with their ground state (8 atoms, 200 k-points, further k-points of its own for the field's response): 2.5 min on 16 vCPUs (AMD EPYC).", "pydefect, finite-size charge corrections, 5 runs: 2 to 3 s each on 4 vCPUs (AMD EPYC), summing to 13 s.", "Its runs, timed or not, include those on the perfect crystal, and any on an element, but not those behind its hull of competing phases."]}}